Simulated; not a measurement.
{"series": "Core levels after adsorption of HexSH on the metals, nitrides and oxides that meet in selective deposition", "what_changes": "the surface", "about": "These values are gathered from the members' own records, and the series may have further members that aren't given here. A pair of members is compared in the methods that have both. The methods disagree on it if two put it in opposite orders, each by more than any stated margin, and it's otherwise too close to tell if one is within that margin. Signs are counted likewise. A percentage is null where the mean size is within the margin. Agreement between methods doesn't show that they're right.", "quantities": [{"quantity": "S 2p3/2 binding energy from the Fermi level, in eV", "methods_and_checks": ["Plane-wave PAW DFT in VASP 6.6.1, as the difference of total energies with and without a core hole, corrected on a surface for the hole's periodic images. Each functional takes the same structure, which r²SCAN+rVV10 in our DFT code relaxed, mostly from a learned potential's proposal. Each element's binding energies are tied to one measured line, so the functionals' agreement on their size shows little, and it's their changes between members that test them. The runs have a frozen core, and on our test molecules r²SCAN's 2p shifts of Al, Si, P and S were on average 6 to 7% larger than all-electron PySCF's, by up to 0.6 eV, and some metals' were off by as large a share or more. A small shift whose initial- and final-state parts nearly cancel can be off by a larger one. A member with unlike atoms of an element gives the sort that its note names. Unless the quantity names an element, that atom can be of another element from one member to the next, as the one that binds comes first. Outside metals each face has its own zero, its vacuum level, so a change of binding energy between faces includes that of their potentials, and spectra wouldn't show it as it stands. Members can differ in their site and coverage, and their own records have the known errors."], "members": [{"member": "bare Cu(111)", "note": "2p3/2 of S in HexSH, bonded to H and C, and to Cu of the surface; its sort is unchecked against measurements", "r²SCAN": 163.61, "RPBE": 163.6, "PBEsol": 163.53}, {"member": "bare Ru(0001)", "note": "2p3/2 of S in HexSH, bonded to H and C, and to 2 Ru of the surface; its sort is unchecked against measurements", "r²SCAN": 164.0, "RPBE": 163.97, "PBEsol": 163.96}, {"member": "Ru(0001), with a quarter layer of O in hcp hollows (2×2)", "note": "2p3/2 of S in HexSH, bonded to H and C, and to Ru of the surface; its sort is unchecked against measurements", "r²SCAN": 163.34, "RPBE": 163.36, "PBEsol": 163.32}, {"member": "bare Mo(110)", "note": "2p3/2 of S in HexSH, bonded to H and C, and to 2 Mo of the surface; its sort is unchecked against measurements", "r²SCAN": 164.06, "RPBE": 164.02, "PBEsol": 164.03}, {"member": "Mo(110), with half a layer of O in threefold hollows (2×1)", "note": "2p3/2 of S in HexSH, bonded to H and C, and to 2 Mo of the surface; its sort is unchecked against measurements", "r²SCAN": 163.9, "RPBE": 163.89, "PBEsol": 163.9}, {"member": "bare W(110)", "note": "2p3/2 of S in HexSH, bonded to H and C, and to 2 W of the surface; its sort is unchecked against measurements", "r²SCAN": 164.1, "RPBE": 164.08, "PBEsol": 164.08}, {"member": "bare TiN(100)", "note": "2p3/2 of S in HexSH, bonded to H and C, and to Ti of the surface; its sort is unchecked against measurements", "r²SCAN": 164.38, "RPBE": 164.27, "PBEsol": 164.31}], "agreement": {"margin": 0.1, "all methods": {"on_each_member's_sign": {"agree": 7, "disagree": 0}, "on_each_pair's_order": {"agree": 17, "disagree": 0, "too_close_to_tell": 4}}, "RPBE against r²SCAN": {"on_each_member's_sign": {"agree": 7, "disagree": 0}, "on_each_pair's_order": {"agree": 17, "disagree": 0, "too_close_to_tell": 4}, "mean_difference": -0.0286, "mean_absolute_difference_as_percent_of_the_mean_size": 0.0, "mean_absolute_difference_in_changes_between_members_as_percent_of_their_mean_size": 11.0}, "PBEsol against r²SCAN": {"on_each_member's_sign": {"agree": 7, "disagree": 0}, "on_each_pair's_order": {"agree": 17, "disagree": 0, "too_close_to_tell": 4}, "mean_difference": -0.0371, "mean_absolute_difference_as_percent_of_the_mean_size": 0.0, "mean_absolute_difference_in_changes_between_members_as_percent_of_their_mean_size": 8.5}}}, {"quantity": "C 1s binding energy from the Fermi level, in eV", "methods_and_checks": ["Plane-wave PAW DFT in VASP 6.6.1, as the difference of total energies with and without a core hole, corrected on a surface for the hole's periodic images. Each functional takes the same structure, which r²SCAN+rVV10 in our DFT code relaxed, mostly from a learned potential's proposal. Each element's binding energies are tied to one measured line, so the functionals' agreement on their size shows little, and it's their changes between members that test them. The runs have a frozen core, and on our test molecules r²SCAN's 2p shifts of Al, Si, P and S were on average 6 to 7% larger than all-electron PySCF's, by up to 0.6 eV, and some metals' were off by as large a share or more. A small shift whose initial- and final-state parts nearly cancel can be off by a larger one. A member with unlike atoms of an element gives the sort that its note names. Unless the quantity names an element, that atom can be of another element from one member to the next, as the one that binds comes first. Outside metals each face has its own zero, its vacuum level, so a change of binding energy between faces includes that of their potentials, and spectra wouldn't show it as it stands. Members can differ in their site and coverage, and their own records have the known errors."], "members": [{"member": "bare Cu(111)", "note": "1s of C in HexSH, bonded to 2 H, C and S; its sort is unchecked against measurements", "r²SCAN": 285.4, "RPBE": 285.36, "PBEsol": 285.34}, {"member": "bare Ru(0001)", "note": "1s of C in HexSH, bonded to 2 H, C and S; its sort is unchecked against measurements", "r²SCAN": 284.96, "RPBE": 284.92, "PBEsol": 284.92}, {"member": "Ru(0001), with a quarter layer of O in hcp hollows (2×2)", "note": "1s of C in HexSH, bonded to 2 H, C and S; its sort is unchecked against measurements", "r²SCAN": 284.87, "RPBE": 284.87, "PBEsol": 284.85}, {"member": "bare Mo(110)", "note": "1s of C in HexSH, bonded to 2 H, C and S; its sort is unchecked against measurements", "r²SCAN": 285.18, "RPBE": 285.14, "PBEsol": 285.16}, {"member": "Mo(110), with half a layer of O in threefold hollows (2×1)", "note": "1s of C in HexSH, bonded to 2 H, C and S; its sort is unchecked against measurements", "r²SCAN": 285.15, "RPBE": 285.14, "PBEsol": 285.15}, {"member": "bare W(110)", "note": "1s of C in HexSH, bonded to 2 H, C and S; its sort is unchecked against measurements", "r²SCAN": 285.0, "RPBE": 284.99, "PBEsol": 285.0}, {"member": "bare TiN(100)", "note": "1s of C in HexSH, bonded to 2 H, C and S; its own record has a doubt; its sort is unchecked against measurements. With a hole in every cell the work function is under 2 eV, so the species probably draws too many electrons.", "r²SCAN": 286.53, "RPBE": 286.4, "PBEsol": 286.41}], "agreement": {"margin": 0.1, "all methods": {"on_each_member's_sign": {"agree": 7, "disagree": 0}, "on_each_pair's_order": {"agree": 18, "disagree": 0, "too_close_to_tell": 3}}, "RPBE against r²SCAN": {"on_each_member's_sign": {"agree": 7, "disagree": 0}, "on_each_pair's_order": {"agree": 18, "disagree": 0, "too_close_to_tell": 3}, "mean_difference": -0.0386, "mean_absolute_difference_as_percent_of_the_mean_size": 0.0, "mean_absolute_difference_in_changes_between_members_as_percent_of_their_mean_size": 7.9}, "PBEsol against r²SCAN": {"on_each_member's_sign": {"agree": 7, "disagree": 0}, "on_each_pair's_order": {"agree": 18, "disagree": 0, "too_close_to_tell": 3}, "mean_difference": -0.0371, "mean_absolute_difference_as_percent_of_the_mean_size": 0.0, "mean_absolute_difference_in_changes_between_members_as_percent_of_their_mean_size": 8.3}}}, {"quantity": "shift from the substrate's own line, of a surface atom that the species has changed, in eV", "methods_and_checks": ["Plane-wave PAW DFT in VASP 6.6.1, as the difference of total energies with and without a core hole, corrected on a surface for the hole's periodic images. Each functional takes the same structure, which r²SCAN+rVV10 in our DFT code relaxed, mostly from a learned potential's proposal. Each element's binding energies are tied to one measured line, so the functionals' agreement on their size shows little, and it's their changes between members that test them. The runs have a frozen core, and on our test molecules r²SCAN's 2p shifts of Al, Si, P and S were on average 6 to 7% larger than all-electron PySCF's, by up to 0.6 eV, and some metals' were off by as large a share or more. A small shift whose initial- and final-state parts nearly cancel can be off by a larger one. A member with unlike atoms of an element gives the sort that its note names. Unless the quantity names an element, that atom can be of another element from one member to the next, as the one that binds comes first. Outside metals each face has its own zero, its vacuum level, so a change of binding energy between faces includes that of their potentials, and spectra wouldn't show it as it stands. Members can differ in their site and coverage, and their own records have the known errors."], "members": [{"member": "bare Cu(111)", "note": "2p3/2 of surface Cu bonded to 9 Cu, and to S of the species; its sort is unchecked against measurements", "r²SCAN": 0.02, "RPBE": 0.02, "PBEsol": 0.01}, {"member": "bare Ru(0001)", "note": "3d5/2 of surface Ru bonded to 9 Ru, and to S of the species; its sort is unchecked against measurements", "r²SCAN": -0.25, "RPBE": -0.24, "PBEsol": -0.22}, {"member": "Ru(0001), with a quarter layer of O in hcp hollows (2×2)", "note": "3d5/2 of surface Ru bonded to 9 Ru, and to S of the species; its sort is unchecked against measurements", "r²SCAN": -0.34, "RPBE": -0.31, "PBEsol": -0.29}, {"member": "bare Mo(110)", "note": "3d5/2 of surface Mo bonded to 10 Mo, and to S of the species; its sort is unchecked against measurements", "r²SCAN": -0.18, "RPBE": -0.19, "PBEsol": -0.19}, {"member": "Mo(110), with half a layer of O in threefold hollows (2×1)", "note": "3d5/2 of surface Mo bonded to O and 10 Mo, and to S of the species; its sort is unchecked against measurements", "r²SCAN": 0.22, "RPBE": 0.18, "PBEsol": 0.17}, {"member": "bare W(110)", "note": "4f7/2 of surface W bonded to 10 W, and to S of the species; its sort is unchecked against measurements", "r²SCAN": -0.2, "RPBE": -0.19, "PBEsol": -0.19}, {"member": "bare TiN(100)", "note": "2p3/2 of surface Ti bonded to 5 N, and to S of the species; its sort is unchecked against measurements", "r²SCAN": 0.08, "RPBE": 0.05, "PBEsol": 0.06}, {"member": "hydroxylated monoclinic HfO₂(-111), with 2.3 terminal OH and 2.3 bridging OH per nm²", "note": "4f7/2 of surface Hf bonded to 6 O, and to S of the species; its sort is unchecked against measurements", "r²SCAN": 0.07, "HSE06": 0.09, "PBEsol": 0.06}], "agreement": {"margin": 0.1, "all methods": {"on_each_member's_sign": {"agree": 5, "disagree": 0, "too_close_to_tell": 3}, "on_each_pair's_order": {"agree": 19, "disagree": 0, "too_close_to_tell": 9}}, "PBEsol against r²SCAN": {"on_each_member's_sign": {"agree": 5, "disagree": 0, "too_close_to_tell": 3}, "on_each_pair's_order": {"agree": 19, "disagree": 0, "too_close_to_tell": 9}, "mean_difference": -0.00125, "mean_absolute_difference_as_percent_of_the_mean_size": 14.0, "mean_absolute_difference_in_changes_between_members_as_percent_of_their_mean_size": 15.3}, "RPBE against r²SCAN": {"on_each_member's_sign": {"agree": 5, "disagree": 0, "too_close_to_tell": 2}, "on_each_pair's_order": {"agree": 16, "disagree": 0, "too_close_to_tell": 5}, "mean_difference": -0.00429, "mean_absolute_difference_as_percent_of_the_mean_size": 10.1, "mean_absolute_difference_in_changes_between_members_as_percent_of_their_mean_size": 12.1}}}, {"quantity": "S 2p3/2 binding energy from the clean face's vacuum level, in eV", "methods_and_checks": ["Plane-wave PAW DFT in VASP 6.6.1, as the difference of total energies with and without a core hole, corrected on a surface for the hole's periodic images. Each functional takes the same structure, which r²SCAN+rVV10 in our DFT code relaxed, mostly from a learned potential's proposal. Each element's binding energies are tied to one measured line, so the functionals' agreement on their size shows little, and it's their changes between members that test them. The runs have a frozen core, and on our test molecules r²SCAN's 2p shifts of Al, Si, P and S were on average 6 to 7% larger than all-electron PySCF's, by up to 0.6 eV, and some metals' were off by as large a share or more. A small shift whose initial- and final-state parts nearly cancel can be off by a larger one. A member with unlike atoms of an element gives the sort that its note names. Unless the quantity names an element, that atom can be of another element from one member to the next, as the one that binds comes first. Outside metals each face has its own zero, its vacuum level, so a change of binding energy between faces includes that of their potentials, and spectra wouldn't show it as it stands. Members can differ in their site and coverage, and their own records have the known errors."], "members": [{"member": "hydroxylated α-Al₂O₃(0001), with 15.3 bridging OH per nm²", "note": "2p3/2 of S in HexSH (which has no bond to the surface), bonded to H and C; its sort is unchecked against measurements", "r²SCAN": 167.57, "HSE06": 167.6, "PBEsol": 167.57}, {"member": "hydroxylated monoclinic HfO₂(-111), with 2.3 terminal OH and 2.3 bridging OH per nm²", "note": "2p3/2 of S in HexSH, bonded to H and C, and to Hf of the surface; its sort is unchecked against measurements", "r²SCAN": 168.27, "HSE06": 168.33, "PBEsol": 168.25}, {"member": "amorphous SiO₂ with 4.1 OH per nm²", "note": "2p3/2 of S in HexSH (which has no bond to the surface), bonded to H and C; its sort is unchecked against measurements", "r²SCAN": 169.17, "HSE06": 169.2, "PBEsol": 169.16}, {"member": "α-cristobalite SiO₂(101) with 4.9 single silanols per nm²", "note": "2p3/2 of S in HexSH (which has no bond to the surface), bonded to H and C; its sort is unchecked against measurements", "r²SCAN": 168.79, "HSE06": 168.81, "PBEsol": 168.8}], "agreement": {"margin": 0.1, "all methods": {"on_each_member's_sign": {"agree": 4, "disagree": 0}, "on_each_pair's_order": {"agree": 6, "disagree": 0}}, "HSE06 against r²SCAN": {"on_each_member's_sign": {"agree": 4, "disagree": 0}, "on_each_pair's_order": {"agree": 6, "disagree": 0}, "mean_difference": 0.035, "mean_absolute_difference_as_percent_of_the_mean_size": 0.0, "mean_absolute_difference_in_changes_between_members_as_percent_of_their_mean_size": 2.3}, "PBEsol against r²SCAN": {"on_each_member's_sign": {"agree": 4, "disagree": 0}, "on_each_pair's_order": {"agree": 6, "disagree": 0}, "mean_difference": -0.005, "mean_absolute_difference_as_percent_of_the_mean_size": 0.0, "mean_absolute_difference_in_changes_between_members_as_percent_of_their_mean_size": 1.9}}}, {"quantity": "C 1s binding energy from the clean face's vacuum level, in eV", "methods_and_checks": ["Plane-wave PAW DFT in VASP 6.6.1, as the difference of total energies with and without a core hole, corrected on a surface for the hole's periodic images. Each functional takes the same structure, which r²SCAN+rVV10 in our DFT code relaxed, mostly from a learned potential's proposal. Each element's binding energies are tied to one measured line, so the functionals' agreement on their size shows little, and it's their changes between members that test them. The runs have a frozen core, and on our test molecules r²SCAN's 2p shifts of Al, Si, P and S were on average 6 to 7% larger than all-electron PySCF's, by up to 0.6 eV, and some metals' were off by as large a share or more. A small shift whose initial- and final-state parts nearly cancel can be off by a larger one. A member with unlike atoms of an element gives the sort that its note names. Unless the quantity names an element, that atom can be of another element from one member to the next, as the one that binds comes first. Outside metals each face has its own zero, its vacuum level, so a change of binding energy between faces includes that of their potentials, and spectra wouldn't show it as it stands. Members can differ in their site and coverage, and their own records have the known errors."], "members": [{"member": "hydroxylated α-Al₂O₃(0001), with 15.3 bridging OH per nm²", "note": "1s of C in HexSH (which has no bond to the surface), bonded to 2 H, C and S; its sort is unchecked against measurements", "r²SCAN": 290.04, "HSE06": 290.06, "PBEsol": 290.03}, {"member": "hydroxylated monoclinic HfO₂(-111), with 2.3 terminal OH and 2.3 bridging OH per nm²", "note": "1s of C in HexSH, bonded to 2 H, C and S; its sort is unchecked against measurements", "r²SCAN": 290.55, "HSE06": 290.59, "PBEsol": 290.51}, {"member": "amorphous SiO₂ with 4.1 OH per nm²", "note": "1s of C in HexSH (which has no bond to the surface), bonded to 2 H, C and S; its sort is unchecked against measurements", "r²SCAN": 291.08, "HSE06": 291.11, "PBEsol": 291.06}, {"member": "α-cristobalite SiO₂(101) with 4.9 single silanols per nm²", "note": "1s of C in HexSH (which has no bond to the surface), bonded to 2 H, C and S; its sort is unchecked against measurements", "r²SCAN": 290.82, "HSE06": 290.84, "PBEsol": 290.81}], "agreement": {"margin": 0.1, "all methods": {"on_each_member's_sign": {"agree": 4, "disagree": 0}, "on_each_pair's_order": {"agree": 6, "disagree": 0}}, "HSE06 against r²SCAN": {"on_each_member's_sign": {"agree": 4, "disagree": 0}, "on_each_pair's_order": {"agree": 6, "disagree": 0}, "mean_difference": 0.0275, "mean_absolute_difference_as_percent_of_the_mean_size": 0.0, "mean_absolute_difference_in_changes_between_members_as_percent_of_their_mean_size": 2.1}, "PBEsol against r²SCAN": {"on_each_member's_sign": {"agree": 4, "disagree": 0}, "on_each_pair's_order": {"agree": 6, "disagree": 0}, "mean_difference": -0.02, "mean_absolute_difference_as_percent_of_the_mean_size": 0.0, "mean_absolute_difference_in_changes_between_members_as_percent_of_their_mean_size": 2.9}}}]}